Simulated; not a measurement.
{"formula": "TaON", "space_group": "C2/m", "property": "point defect", "of": {"defect": "interstitial H"}, "method": {"name": "r²SCAN supercell at one k-point, searched from several starting structures in PBEsol, corrected for its size, and set against HSE06's band edges", "program": "VASP 6.6.1, with our DFT code for the band edges and the permittivity, and pydefect 0.10.1 for the correction", "known_error": "Hydrogen's levels were 0.07 eV from measured ones on average in eight semiconductors, though in wide gaps it came out deep where a shallow state is also seen; formation energies were 0.5 eV off for Schottky and Frenkel pairs, nearly all in halides, and a like calculation of neutral oxygen vacancies was 0.8 eV off."}, "notes": ["Charges from +1 to −1 were calculated, in a supercell of 72 atoms whose images lie 9.7 Å apart. There, at one mean-value k-point, away from Γ, VASP relaxed 13 defect structures with PBEsol, and then, with r²SCAN, the best at each charge that the defect held. A relaxation stops, often at its first step in the second functional, once it is predicted to gain under 4 meV more in the first or 8 meV in the second, and that gain is counted. One that runs out of steps may have up to 50 meV left. The size correction (after Kumagai and Oba) uses a static permittivity of 31 to 41 by axis.", "Only its likeliest places were calculated, so a lower one may have been missed. Only the nearest neighbours are listed, so longer bonds may be left out. In such a compound of Ta, HSE06's gap may be too wide as well as too narrow, and the levels' depths err with it. The edges' error also passes into the formation energies of charged states, and of those with a shallow or localised carrier.", "The remaining notes are on the crystal's structure and ground state.", "A real form can lie above another if it is made at high pressure or temperature. DFT can also misrank two forms, as r²SCAN puts rutile above anatase, and hcp Co above bcc.", "The gap in r²SCAN is typically 20 to 30% too narrow, by our tests."], "structure": {"cell": {"a": 13.063, "b": 3.857, "c": 6.722, "beta": 107.68}, "sites": [["Ta", "4i", 0.1023, 0, 0.2078], ["Ta", "4i", 0.1885, 0, 0.8049], ["O", "4i", 0.1403, 0, 0.5065], ["O", "4i", 0.3649, 0, 0.7892], ["N", "4i", 0.0543, 0, 0.863], ["N", "4i", 0.2586, 0, 0.1476]], "relaxed_in": "r²SCAN", "starting_structure": "a measured one from the Crystallography Open Database"}, "values": {"host_band_gap_eV": 3.38, "stable_charges": [1, -1], "transition_levels": [{"charges": "+1/-1", "above_valence_band_eV": 3.05, "below_conduction_band_eV": 0.33}], "formation_energy_with_fermi_level_at_valence_band_top_eV": {"+1": -1.29, "-1": 4.8}, "formation_energy_with_fermi_level_in_mid_gap_eV": 0.39, "growth_for_these_energies": {"favours_the_defect": "most", "chemical_potentials_from_elements_at_0_K_eV": {"H": -0.71}, "in_equilibrium_with": ["H₂ gas at 1000 K and 1 bar"]}}, "ground_state": {"method": "r²SCAN", "program": "our DFT code", "energy_above_hull_meV_per_atom": 42, "magnetic_order": "none"}, "notes_on_the_results": {"notes": ["Aligned by the mean electrostatic potential, HSE06's valence-band top lies 0.51 eV below r²SCAN's, and its conduction-band bottom 0.24 eV above r²SCAN's, whose gap is 2.63 eV with the supercell's settings. These values leave out spin–orbit coupling, which hardly changes the ground state's gap. Unless it is said below, a deep level stays put while those edges move, so its depth changes by that edge's shift.", "The level (+1/−1) takes more than one electron at once (negative U), and there the charge 0 lies 0.32 eV higher by a hydrogen-like estimate.", "At a charge of +1, it has 1 O at 0.99 Å. At a charge of −1, it has 1 Ta at 1.79 Å.", "H₂ is taken as no richer than at 1000 K and 1 bar, and all else is at 0 K. Steam and hydrogen's other gaseous compounds are counted only as solids at 0 K, so in a crystal that hydrogen reduces easily the true formation energy is higher. With the Fermi level less than 1.29 eV above the valence-band top its energy is below zero, so it would form until it had pushed the Fermi level back.", "The remaining notes are on the crystal's structure and ground state.", "The crystal lies 42 meV per atom above another structure of this formula, a measured one (COD 1525454) in space group P2_1/c."]}, "run_times": {"this_property": ["Our DFT code, r²SCAN single point (12 atoms, 72 k-points): 8 s on 4 vCPUs (AMD EPYC).", "Our DFT code, HSE06 single point with band energies (12 atoms, 72 k-points, bands at 7 k-points): 78 s on 16 vCPUs (AMD EPYC).", "Our DFT code, r²SCAN single point with band energies (12 atoms, 135 k-points, bands at 4 k-points): 10 s on 4 vCPUs (AMD EPYC).", "Our DFT code, r²SCAN DFPT Γ-point phonons, permittivity and Born charges with their ground state (12 atoms, 96 k-points, further k-points of its own for the field's response): 35 s on 16 vCPUs (AMD EPYC).", "pydefect, finite-size charge corrections, 13 runs: 3 to 4 s each on 4 vCPUs (AMD EPYC), summing to 42 s.", "Its runs, timed or not, include those on the perfect crystal, and any on an element, but not those behind its hull of competing phases."]}}